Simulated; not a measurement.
{"formula": "K4NaMg3F12", "space_group": "Im-3m", "property": "magnetic ordering temperature, exchange couplings and magnons", "method": {"name": "r²SCAN linear response, with a classical Monte Carlo", "program": "The DFT code and UppASD 6.0.2"}, "notes": ["These values belong to the calculated collinear order, which may well not be the real one, and another order would have others.", "The spins are turned slightly, with all the electrons free to relax, and the energy is mapped on E = −Σ J e·e over pairs of unit vectors, so a positive J favours parallel spins.", "The Curie–Weiss temperature is much rougher than an ordering temperature, and can have the wrong sign where couplings compete.", "A coupling's neighbours are the number of such pairs that an atom of its first site has, on average.", "An element's sites are numbered as they come in the structure.", "The remaining notes are on the crystal's structure and ground state.", "Without a U, r²SCAN can turn an insulating oxide or halide with moments into a metal.", "r²SCAN can give a metal moments that are too large, or that the real one lacks, and can choose the wrong order."], "caution": "Some of these results are doubtful; see the notes after them.", "values": {"curie_temperature_K": 39, "mean_field_temperature_K": 56, "curie_weiss_temperature_K": 52, "model_keeps_the_order": true, "magnon_bandwidth_meV": 591, "spin_wave_stiffness_meV_Å2": 434, "exchange_stiffness_pJ_per_m": 0.65, "mean_spins_with_what_they_induce_μB": {"F1": 0.06, "F2": 0.11}, "chief_couplings": [{"pair": "F1–F2", "distance_Å": 2.78, "neighbours": 4, "J_meV": 2.03}, {"pair": "F1–F2", "distance_Å": 4.06, "neighbours": 4, "J_meV": 0.53}, {"pair": "F1–F2", "distance_Å": 5.03, "neighbours": 8, "J_meV": -0.37}, {"pair": "F1–F2", "distance_Å": 5.66, "neighbours": 4, "J_meV": 0.53}, {"pair": "F1–F1", "distance_Å": 2.87, "neighbours": 4, "J_meV": 0.49}, {"pair": "F1–F1", "distance_Å": 4.06, "neighbours": 2, "J_meV": 1.03}, {"pair": "F2–F2", "distance_Å": 3.05, "neighbours": 4, "J_meV": 1.62}, {"pair": "F2–F2", "distance_Å": 3.81, "neighbours": 1, "J_meV": 1.73}, {"pair": "F2–F2", "distance_Å": 4.32, "neighbours": 1, "J_meV": 0.73}, {"pair": "F2–F2", "distance_Å": 4.87, "neighbours": 8, "J_meV": -0.57}]}, "structure": {"cell": {"a": 8.124}, "sites": [["K", "8c", 0.25, 0.25, 0.25], ["Na", "2a", 0, 0, 0], ["Mg", "6b", 0, 0.5, 0.5], ["F", "12d", 0.25, 0, 0.5], ["F", "12e", 0.2658, 0, 0]], "relaxed_in": "r²SCAN", "starting_structure": "a calculated one from the Alexandria database"}, "ground_state": {"method": "r²SCAN", "program": "dft", "energy_above_hull_meV_per_atom": 40, "magnetic_order": "ferromagnetic", "kind_of_order_is_decided_in_this_method": false}, "notes_on_the_results": {"notes": ["No d or f shell in it has a moment of over 0.25 μB, so the model takes the atoms with the largest moments for its spins. Such moments needn't act as rigid spins, so its temperatures may be far off.", "An oxide or a halide without a gap is often a false metal, whose couplings can be far from the real crystal's.", "In this calculation it is a metal.", "All of one atom's couplings add up to: F1 +13.1, F2 +15.6 meV. The model fades them out between 12 and 24 Å, and each sum is of the faded ones, though the chief couplings are given whole.", "In the model this order is stable against every small turn, so no spiral, canting or other order lies lower.", "Moments this small change their size as they turn, which the model leaves out, so the temperatures may be wrong by a factor of two or more. Couplings that oppose this order cancel 39% of those that favour it. The Monte Carlo's figure is sensitive to errors in that share.", "The magnons are from linear spin-wave theory without anisotropy. The higher magnons would be broadened by the electrons' spin flips. The model holds these small moments at a fixed size, so its magnons may be far off.", "The response is on a k-mesh of 343 points, with a smearing of 0.1 eV.", "A metal's distant couplings converge slowly. In our test on 142 metals of up to 16 atoms, by the force theorem, a k-mesh 1.5 times as fine, with the couplings faded out by 36 Å, changed the mean-field temperature by a median 1%. It changed those stiffnesses and magnon speeds that we would give as values by a median 3%, and one in ten by over 14%, and it reversed the order's stability against small turns in 9 of the metals.", "The remaining notes are on the crystal's structure and ground state.", "The magnetic order is undecided, since the lowest states are too close to rank with confidence.", "The ground state's Fermi level lies less than 0.1 eV below a gap of about 8.1 eV, with 1 hole between them for every 20 atoms. A functional without exact exchange, or a high symmetry, can spread out a carrier that the real crystal traps."]}, "run_times": {"this_property": ["r²SCAN single point (20 atoms, 4×4×4 k-mesh, spin-polarised, light settings): 9 s on 4 vCPUs (Intel Xeon).", "r²SCAN single point with exchange couplings (20 atoms, 7×7×7 k-mesh, spin-polarised): 8.9 min on 8 vCPUs (Intel Xeon).", "UppASD, classical Heisenberg Monte Carlo temperature scan with the model's ground state and spin waves (12 spins and 15,540 couplings per cell, supercells of some thousands of spins): 7.2 min on 2 vCPUs (AMD EPYC).", "Together these used 86 vCPU-minutes."]}}